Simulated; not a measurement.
{"formula": "PbS", "space_group": "P6_3/mmc", "property": "Bader charges", "method": {"name": "r²SCAN+rVV10, with Bader's analysis of the density", "program": "our DFT code", "known_error": "In our tests on over 100 crystals, our DFT code's and VASP's mean charges of an element differed by 0.01 e in the median, and by about 0.3 e at most, in perchlorates, where our DFT code's match a calculation with all the electrons."}, "notes": ["A Bader charge is not an oxidation state: in a salt it's usually smaller, and in an alloy it also counts how the atoms share the space.", "Our own script averages the atoms' charges, and gives any maximum of the density on a bond between two like atoms of a non-metal or metalloid to those atoms.", "The values leave out spin–orbit coupling.", "The remaining notes are on the crystal's structure and ground state.", "Without spin–orbit coupling, the gap in r²SCAN+rVV10 of a compound of Pb, Bi or Po can be far wider than the real one, as it is in PbTe and Bi₂Te₃.", "With spin–orbit coupling a gap in r²SCAN+rVV10 is usually too narrow, so it needn't be nearer the real one than the gap without."], "structure": {"cell": {"a": 4.973, "c": 5.954}, "sites": [["Pb", "2c", "1/3", "2/3", 0.25], ["S", "2d", "1/3", "2/3", 0.75]], "relaxed_in": "r²SCAN+rVV10", "starting_structure": "a calculated one from the Alexandria database"}, "values": {"mean_charges_e": {"Pb": 1.04, "S": -1.04}, "mean_basin_volumes_Å3": {"Pb": 28.7, "S": 33.6}}, "ground_state": {"method": "r²SCAN+rVV10", "program": "our DFT code", "energy_above_hull_meV_per_atom": 154, "magnetic_order": "none"}, "notes_on_the_results": {"notes": ["The basins leave out 2% of the cell, where the density is under 0.001 electrons per bohr³.", "The remaining notes are on the crystal's structure and ground state.", "The crystal lies 154 meV per atom above another structure of this formula, a measured one (COD 9013402) in space group Fm-3m."]}, "run_times": {"this_property": ["Our DFT code, r²SCAN+rVV10 single point with Bader charges (4 atoms, 448 k-points): 8 s on 4 vCPUs (AMD EPYC)."]}}